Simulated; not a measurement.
{"formula": "BaYB12", "space_group": "P4/mmm", "property": "Bader charges", "method": {"name": "r²SCAN, with Bader's analysis of the density", "program": "our DFT code", "known_error": "In our tests on over 100 crystals, our DFT code's and VASP's mean charges of an element differed by 0.01 e in the median, and by about 0.3 e at most, in perchlorates, where our DFT code's match a calculation with all the electrons."}, "notes": ["Sites are numbered by element in the order of the structure's list, and are given only where an element's atoms differ by 0.05 e or more.", "A Bader charge is not an oxidation state: in a salt it's usually smaller, and in an alloy it also counts how the atoms share the space.", "Our own script averages the atoms' charges, and gives any maximum of the density on a bond between two like atoms of a non-metal or metalloid to those atoms.", "Electrons between the atoms, as in an electride, count as an atom's unless the density has a maximum there."], "values": {"mean_charges_e": {"Ba": 1.38, "Y": 1.97, "B": -0.28}, "charges_of_unlike_sites_e": {"B1": -0.2, "B2": -0.36, "B3": -0.28}, "mean_basin_volumes_Å3": {"Ba": 21.3, "Y": 15.4, "B": 9.1}}, "structure": {"cell": {"a": 4.171, "c": 8.353}, "sites": [["Ba", "1a", 0, 0, 0], ["Y", "1b", 0, 0, 0.5], ["B", "2h", 0.5, 0.5, 0.1048], ["B", "2h", 0.5, 0.5, 0.4023], ["B", "8t", 0.2015, 0.5, 0.2564]], "relaxed_in": "r²SCAN", "starting_structure": "a calculated one, made by putting other elements into a structure from the Materials Project or the Crystallography Open Database and relaxing it with the learned potential PET-OMat"}, "ground_state": {"method": "r²SCAN", "program": "our DFT code", "energy_above_hull_meV_per_atom": 0, "magnetic_order": "none"}, "run_times": {"this_property": ["Our DFT code, r²SCAN single point with Bader charges (14 atoms, 576 k-points): 25 s on 4 vCPUs (AMD EPYC)."]}}